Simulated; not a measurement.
{"formula": "KMgBO3", "space_group": "P2_13", "property": "dielectric response", "method": {"name": "r²SCAN perturbation theory, at 0 K", "program": "dft", "known_error": "In our tests against measurements, in r²SCAN, electronic permittivities of main-group and closed-shell compounds were typically 4% too high (65 crystals), and static ones under 20 were 4% off (85, mostly measured at room temperature)."}, "notes": ["The indices and the reflectance, at normal incidence, hold well below the gap and above the vibrations, and the polarisability is by Clausius and Mossotti's relation.", "Tensors have x along a and y in the plane of a and b, and a Born tensor is that of the atom at its site's listed position, with a row for each direction of the field.", "The listed frequencies are harmonic, at Γ and transverse, with each degenerate set given once. Stability away from Γ wasn't calculated.", "The static permittivity is for a cell that keeps its shape, so it leaves out any part from a piezoelectric strain.", "The remaining notes are on the crystal's structure and ground state.", "The gap in r²SCAN is typically 20 to 30% too narrow, by our tests."], "structure": {"cell": {"a": 6.813}, "sites": [["K", "4a", 0.1152, 0.1152, 0.1152], ["Mg", "4a", 0.3939, 0.3939, 0.3939], ["B", "4a", 0.8444, 0.8444, 0.8444], ["O", "12b", 0.0047, 0.3345, 0.7891]], "relaxed_in": "r²SCAN", "starting_structure": "a measured one from the Crystallography Open Database"}, "values": {"static_permittivity": 5.88, "electronic_permittivity": 2.37, "ionic_permittivity": 3.5, "refractive_index": 1.54, "principal_refractive_indices": [1.54, 1.54, 1.54], "birefringence": 0.0, "reflectance_below_the_gap": 0.045, "electronic_polarisability_Å3_per_formula_unit": 5.93, "static_permittivity_tensor": [[5.88, 0, 0], [0, 5.88, 0], [0, 0, 5.88]], "electronic_permittivity_tensor": [[2.37, 0, 0], [0, 2.37, 0], [0, 0, 2.37]], "born_charges_e": [{"site": "K", "mean": 1.2, "tensor": [[1.2, 0.09, 0.03], [0.03, 1.2, 0.09], [0.09, 0.03, 1.2]]}, {"site": "Mg", "mean": 1.89, "tensor": [[1.89, -0.18, -0.22], [-0.22, 1.89, -0.18], [-0.18, -0.22, 1.89]]}, {"site": "B", "mean": 1.62, "tensor": [[1.62, -0.65, -0.65], [-0.65, 1.62, -0.65], [-0.65, -0.65, 1.62]]}, {"site": "O", "mean": -1.57, "tensor": [[-1.68, -0.22, 0.4], [-0.24, -1.43, -0.19], [0.44, -0.14, -1.6]]}], "infrared_active_frequencies_cm-1": [123, 134, 151, 189, 212, 235, 265, 285, 310, 381, 416, 637, 658, 742, 927, 1320, 1334], "permittivity_that_each_adds": [0.02, 0.22, 1.48, 0.06, 0.03, 0.17, 0.0, 0.03, 0.01, 1.16, 0.04, 0.06, 0.0, 0.04, 0.0, 0.0, 0.2], "other_optical_frequencies_cm-1": [102, 117, 147, 151, 235, 245, 370, 381, 622, 734, 929, 1312], "highest_polar_longitudinal_frequency_cm-1": 1392}, "ground_state": {"method": "r²SCAN", "program": "dft", "energy_above_hull_meV_per_atom": 1, "magnetic_order": "none"}, "notes_on_the_results": {"notes": ["Of the 3.50 that the ions add to the mean permittivity, 1.48 comes from the vibration at 151 cm⁻¹ (kinetic energy 71% K and 18% O) and 1.16 from that at 381 cm⁻¹ (69% Mg and 27% O). The lowest vibration that adds 0.1 or more is at 134 cm⁻¹ (90% K), and adds 0.22. The polar vibrations' mean frequency, weighted by what each adds and taken over inverse squares, is 195 cm⁻¹.", "The lowest optical vibration's kinetic energy is 43% O and 42% K, and the highest one's 74% B and 26% O."]}, "run_times": {"this_property": ["r²SCAN DFPT Γ-point phonons, permittivity and Born charges with their ground state (24 atoms, 32 k-points, further k-points of its own for the field's response): 35 s on 16 vCPUs (AMD EPYC)."]}}